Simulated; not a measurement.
{"material": "amorphous Hf₆₀Al₂₁Zr₁₁Si₈ oxide", "family": "amorphous high-κ oxides", "design": {"base": "Hf", "second": "Si", "second_percent": 8, "third": "Zr", "third_percent": 11, "fourth": "Al", "fourth_percent": 21, "nitrogen": 0}, "nominal_atomic_percent": {"Al": 7.25, "Hf": 20.73, "O": 65.46, "Si": 2.76, "Zr": 3.8}, "method": "One cell of this glass, which learned potentials quenched from the melt and DFT then relaxed. One cell's values scatter about the glass's. Springs kept the hot anions from pairing. So fast a quench leaves more disorder than a real glass has, and the composition may really crystallise or unmix. VASP then calculated the cells in r²SCAN+rVV10 at one k-point, without spin. A cell counts as relaxed if no force is over 0.15 eV/Å. A learned potential proposes how the ions follow a strain or a field, and directions in which it slides are pinned. That can leave one cell's modulus a fifth too high. The moduli are Voigt's averages, an upper bound. Neighbours are counted within 1.32 times the cation's usual distance to its three nearest anions, and their means are over the cations. The mean bond length averages each kind of bond's median. The formation energy is from the elements' crystals and molecules, whose runs had their own cutoff and k-meshes, with no correction. The electrons' responses are plain r²SCAN's. The spectrum is of independent electrons on a finer mesh, with the empty bands raised by HSE06's shift. Tauc's line is fitted where α is 30,000 to 200,000 per cm, and no gap is given where it ends well below the cells' lowest transitions. The index is at 633 nm, from ε∞ in a finite field, with that spectrum's dispersion.", "check_against_measurements": {"summary": "Against measurements on dense films and bulk glasses of oxides and oxynitrides, this method's mean error, and its root-mean-square error in a change, were: density 1% low and 5% (45 cases); Young's modulus 18% low and 21% (29 cases); index 1% high and 3% (34 cases); dielectric constant κ 3% low and 37% (76 cases); Tauc gap 13% low and 23% (31 cases, and 1 with no value). Over amorphous materials of all sorts, they were 1% high and 2% for 50 bond lengths, and 1% high and 13% for 53 coordination numbers. No formation energy or thermal conductivity was compared.", "properties": {"density": {"bar": "met", "least_change_taken_as_resolved": "12%"}, "Young's modulus": {"bar": "missed, with an error in a change of 21% (23% among films), against a bar of 11% and 64% for predicting no change", "least_change_taken_as_resolved": "26%"}, "refractive index": {"bar": "missed, with an error in a change of 4.1% among films, against a bar of 3.5% and 19% for predicting no change", "least_change_taken_as_resolved": "7%"}, "dielectric constant κ": {"bar": "missed, with an error in a change of 37% (45% among films), against a bar of 15% and 90% for predicting no change", "least_change_taken_as_resolved": "57%"}, "Tauc gap": {"bar": "missed, with an error in a change of 23%, against a bar of 9% and 39% for predicting no change", "least_change_taken_as_resolved": "26%"}, "mean bond length": {"bar": "missed, with an error in a change of 2.7% among films, against a bar of 2% and 22% for predicting no change", "least_change_taken_as_resolved": "4%"}, "mean coordination number": {"bar": "missed, with an error in a change of 13% (15% among films), against a bar of 10% and 69% for predicting no change", "least_change_taken_as_resolved": "17%"}}}, "atoms_in_the_cell": {"Al": 6, "Hf": 21, "O": 65, "Si": 3, "Zr": 4}, "density_g_per_cm3": 7.49, "youngs_modulus_gpa": 164.871, "mean_coordination": 5.941, "mean_bond_length_angstrom": 2.048, "formation_energy_ev_per_atom": -3.58, "static_dielectric_constant": 15.162, "refractive_index": 1.997, "tauc_gap_ev": 5.6, "bulk_modulus_gpa": 144.705, "shear_modulus_gpa": 62.923, "electronic_dielectric_constant": 3.884, "hse06_gap_between_levels_at_gamma_ev": 5.518, "failures": [], "structure_from_the_learned_potential": {"cubic_cell_side_angstrom": 10.636, "positions_angstrom": {"Al": [[8.271, 6.04, 0.499], [6.693, 7.946, 6.186], [6.426, 6.553, 9.042], [1.159, 1.038, 6.874], [3.322, 1.247, 4.411], [5.493, 9.703, 3.272]], "Hf": [[8.79, 10.45, 0.158], [4.555, 1.647, 0.915], [9.616, 9.128, 7.965], [3.658, 5.395, 0.31], [8.861, 5.473, 4.245], [3.384, 7.997, 9.159], [2.746, 4.307, 3.152], [8.01, 1.964, 8.07], [0.501, 7.544, 10.389], [2.295, 0.255, 9.777], [1.301, 7.371, 3.315], [10.518, 4.404, 1.594], [0.607, 10.288, 4.663], [1.188, 6.066, 7.296], [6.397, 0.638, 5.588], [5.773, 3.196, 3.601], [8.399, 5.138, 7.41], [3.538, 9.031, 6.02], [5.336, 10.319, 8.595], [0.777, 1.252, 1.905], [8.287, 8.422, 3.26]], "O": [[6.271, 2.696, 1.651], [7.844, 9.332, 1.557], [2.595, 1.157, 0.877], [7.218, 1.862, 4.011], [2.161, 5.151, 5.789], [9.962, 5.914, 6.207], [8.246, 1.208, 6.222], [1.234, 1.719, 8.515], [8.555, 3.957, 5.597], [4.27, 1.351, 9.41], [1.164, 8.097, 1.546], [9.024, 0.366, 8.805], [4.964, 1.933, 5.084], [2.476, 0.415, 5.866], [6.937, 3.73, 7.663], [5.661, 8.054, 2.643], [6.94, 2.473, 9.894], [4.157, 3.458, 10.577], [10.087, 5.985, 0.392], [4.41, 4.514, 4.746], [10.176, 8.634, 3.902], [2.794, 7.449, 7.23], [4.998, 7.581, 5.368], [1.649, 9.049, 9.56], [3.811, 3.521, 7.263], [6.982, 9.782, 4.241], [10.629, 7.381, 8.256], [5.32, 10.581, 1.788], [6.784, 10.189, 10.018], [0.353, 3.121, 0.002], [6.752, 4.949, 3.764], [8.103, 8.809, 6.899], [0.17, 1.639, 5.58], [2.549, 2.874, 4.88], [6.857, 6.477, 7.238], [5.637, 9.588, 6.631], [3.398, 9.866, 7.932], [4.521, 4.944, 2.175], [8.315, 4.258, 0.841], [3.052, 6.424, 3.528], [9.459, 8.676, 10.027], [0.28, 0.207, 0.268], [9.555, 3.269, 8.336], [2.165, 6.418, 9.644], [4.31, 10.246, 4.395], [8.114, 5.758, 9.279], [9.997, 0.672, 3.309], [8.488, 6.617, 2.353], [4.172, 7.318, 0.4], [5.481, 8.145, 8.892], [8.705, 1.672, 1.021], [0.189, 5.706, 3.386], [0.327, 10.066, 6.808], [1.939, 8.658, 4.783], [6.083, 1.303, 7.609], [1.176, 4.38, 8.335], [4.055, 9.731, 10.299], [9.277, 3.747, 3.147], [1.117, 3.085, 2.606], [5.078, 5.36, 9.249], [1.939, 0.468, 3.359], [7.598, 7.166, 4.751], [1.946, 5.084, 1.405], [3.928, 2.444, 2.781], [6.826, 7.023, 0.181]], "Si": [[3.267, 3.98, 5.843], [7.61, 2.814, 0.718], [0.416, 3.164, 9.027]], "Zr": [[5.203, 6.366, 3.761], [5.151, 3.315, 8.708], [5.782, 8.711, 0.578], [9.145, 2.262, 4.556]]}}, "structure_relaxed_by_dft": {"cubic_cell_side_angstrom": 10.618, "positions_angstrom": {"Al": [[8.253, 6.027, 0.503], [6.682, 7.943, 6.166], [6.414, 6.549, 9.026], [1.164, 1.037, 6.849], [3.319, 1.264, 4.382], [5.493, 9.682, 3.27]], "Hf": [[8.77, 10.427, 0.152], [4.538, 1.636, 0.914], [9.611, 9.118, 7.946], [3.661, 5.377, 0.323], [8.859, 5.462, 4.249], [3.385, 7.976, 9.145], [2.708, 4.307, 3.163], [7.997, 1.957, 8.039], [0.497, 7.524, 10.359], [2.28, 0.244, 9.76], [1.3, 7.365, 3.308], [10.485, 4.397, 1.596], [0.611, 10.271, 4.642], [1.214, 6.055, 7.303], [6.363, 0.648, 5.569], [5.75, 3.2, 3.593], [8.381, 5.144, 7.398], [3.531, 9.032, 6.017], [5.323, 10.314, 8.582], [0.765, 1.257, 1.885], [8.276, 8.407, 3.255]], "O": [[6.26, 2.681, 1.653], [7.833, 9.316, 1.556], [2.581, 1.156, 0.875], [7.187, 1.85, 3.999], [2.147, 5.148, 5.765], [9.957, 5.897, 6.191], [8.226, 1.194, 6.201], [1.223, 1.707, 8.49], [8.531, 3.946, 5.596], [4.256, 1.355, 9.402], [1.175, 8.082, 1.53], [9.002, 0.362, 8.781], [4.939, 1.965, 5.097], [2.482, 0.421, 5.844], [6.926, 3.733, 7.657], [5.657, 8.041, 2.635], [6.932, 2.457, 9.873], [4.182, 3.455, 10.577], [10.07, 5.969, 0.39], [4.392, 4.512, 4.742], [10.169, 8.6, 3.895], [2.802, 7.442, 7.212], [4.988, 7.592, 5.347], [1.644, 9.017, 9.523], [3.784, 3.52, 7.268], [6.977, 9.748, 4.247], [10.604, 7.356, 8.233], [5.312, 10.559, 1.789], [6.774, 10.188, 10.003], [0.357, 3.083, 0.016], [6.74, 4.941, 3.766], [8.105, 8.792, 6.866], [0.165, 1.636, 5.565], [2.527, 2.872, 4.875], [6.836, 6.481, 7.227], [5.636, 9.57, 6.635], [3.387, 9.869, 7.921], [4.518, 4.922, 2.188], [8.297, 4.247, 0.844], [3.047, 6.418, 3.508], [9.44, 8.658, 10.009], [0.28, 0.194, 0.248], [9.535, 3.259, 8.33], [2.157, 6.396, 9.606], [4.336, 10.263, 4.399], [8.1, 5.744, 9.27], [9.971, 0.648, 3.294], [8.477, 6.599, 2.347], [4.159, 7.306, 0.4], [5.475, 8.144, 8.885], [8.709, 1.667, 1.026], [0.211, 5.683, 3.37], [0.35, 10.042, 6.792], [1.956, 8.654, 4.761], [6.064, 1.317, 7.591], [1.178, 4.362, 8.335], [4.041, 9.716, 10.287], [9.25, 3.743, 3.145], [1.095, 3.075, 2.616], [5.06, 5.366, 9.232], [1.939, 0.476, 3.348], [7.588, 7.148, 4.742], [1.947, 5.047, 1.389], [3.91, 2.424, 2.791], [6.813, 7.015, 0.182]], "Si": [[3.255, 3.971, 5.84], [7.598, 2.799, 0.719], [0.415, 3.14, 9.018]], "Zr": [[5.197, 6.351, 3.755], [5.15, 3.311, 8.697], [5.766, 8.706, 0.579], [9.119, 2.25, 4.544]]}}, "run_times": ["melt and quench on the learned potential PET-MAD-S 1.6 (with VASP's single points, to correct its pressure), 6 runs (96 to 104 atoms): 3,446 to 7,053 s each on 4 vCPUs (AMD EPYC, Intel Xeon).", "r²SCAN+rVV10 relaxation in VASP, 6 runs (96 to 104 atoms): 169 to 695 s each on 16 vCPUs (AMD EPYC, Intel Xeon).", "r²SCAN response to a field in VASP, 4 runs (99 to 104 atoms): 874 to 2,606 s each on 16 vCPUs (AMD EPYC, Intel Xeon).", "r²SCAN+rVV10 force constants in VASP, 4 runs (99 to 104 atoms): 336 to 1,001 s each on 16 vCPUs (AMD EPYC).", "r²SCAN+rVV10 elastic constants in VASP, 6 runs (96 to 104 atoms): 521 to 1,987 s each on 16 vCPUs (AMD EPYC, Intel Xeon).", "HSE06 levels in VASP, 4 runs (99 to 104 atoms): 84 to 250 s each on 16 vCPUs (AMD EPYC, Intel Xeon).", "r²SCAN optical spectrum in VASP, 4 runs (99 to 104 atoms): 294 to 745 s each on 16 vCPUs (AMD EPYC)."]}